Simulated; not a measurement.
{"formula": "Hf2Pd9Al", "space_group": "P4/mmm", "property": "optical response and colour of a metal", "method": {"name": "r²SCAN", "program": "dft", "known_error": "In our tests on 21 metals, its reflectance near 633 nm missed the measured one by 4 percentage points in the median, but by 19 to 28 in copper, TiN and AuAl₂, and in an earlier test by 38 in VN."}, "notes": ["The spectrum is that of independent particles, without local fields or spin–orbit coupling. The free electrons' damping isn't calculated, but taken as 0.1 eV. The transitions between bands are smeared by 0.1 eV, and their lifetimes, which would smooth peaks and dips, are left out.", "A reflectance is a flat surface's at normal incidence, and the colour is that of its mirror reflection in daylight. They and ε are means over polarisations. The film is free-standing and has that mean ε, and the sunlight is AM1.5G. The sphere is far smaller than the wavelength, and a value for a range is a mean over photon energy.", "The lowest plasmon is taken as the first energy at which ε₁ rises through zero with an ε₂ under 2, or under 5 if that zero is sharp."], "values": {"unscreened_plasma_energy_of_free_electrons_eV": 3.07, "least_unscreened_plasma_energy_over_polarisations_eV": 2.86, "polarisation_of_plasmon_and_onset": "none, as they are those of the mean ε", "lowest_plasmon_eV": null, "interband_onset_eV": null, "reflectance_percent": {"450 nm": 63, "550 nm": 60, "633 nm": 60, "650 nm": 60}, "permittivity_at_633_nm": {"ε1": 16, "ε2": 38}, "interband_ε2": {"0.5 eV": 26, "0.75 eV": 19, "1 eV": 13, "1.25 eV": 14, "1.5 eV": 19, "2 eV": 38, "3 eV": 19, "5 eV": 7.9}, "colour_CIELAB": {"L*": 82, "a*": 0, "b*": -2, "C*": 2}, "sunlight_absorbed_by_an_opaque_piece_percent": 45, "daylight_through_a_10_nm_film_percent": 11, "width_of_hyperbolic_range_eV": 0.0, "absorption_of_a_small_sphere_in_water_um2_per_um3": {"400 to 700 nm": 8.7, "700 to 1350 nm": 2.4}, "mean_interband_ε2_from_800_to_2500_nm": 17}, "structure": {"cell": {"a": 3.956, "c": 11.782}, "sites": [["Hf", "2g", 0, 0, 0.3269], ["Pd", "1c", 0.5, 0.5, 0], ["Pd", "2e", 0, 0.5, 0.5], ["Pd", "2h", 0.5, 0.5, 0.3309], ["Pd", "4i", 0, 0.5, 0.1618], ["Al", "1a", 0, 0, 0]], "relaxed_in": "r²SCAN", "starting_structure": "a guess, made by putting other elements into another crystal's structure, and relaxing or resizing it with learned potentials"}, "ground_state": {"method": "r²SCAN", "program": "dft", "energy_above_hull_meV_per_atom": 1, "magnetic_order": "none"}, "notes_on_the_results": {"notes": ["The free electrons' plasma energy is 3.07 eV (3.2 across c and 2.9 along c). The mean ε₁ first rises through zero at 0.60 eV, but with an ε₂ of 26 that is too damped to count as a plasmon. The mean ε has no plasmon up to 24 eV.", "Up to 8 eV, the mean ε₂ of the transitions between bands has a local peak of 38 at 2.0 eV. It is already over 1 at 0.3 eV, the lowest energy that is looked at, so no onset is given.", "At 633 nm, depending on the polarisation, it reflects 58% across c and 62% along c, a contrast of 3 points by the unrounded values.", "The absorption of a small sphere of it in water has no strong, clear peak between 0.5 and 5 eV, but rises to 67 μm² per μm³ by 5 eV. The sphere's plasmon needs ε₁ near −3.5 and a small ε₂.", "From 0.52 eV to 0.66 eV, ε₁ is negative for one polarisation and positive for another. But to count as hyperbolic it has to be larger in size than ε₂ in both, and no such range is 0.05 eV wide. Within that stretch it comes nearest at 0.58 eV, where ε is −6.4 + 27i across c and 6.9 + 26i along c."]}, "run_times": {"this_property": ["r²SCAN single point with independent-particle optics (12 atoms, 324 k-points, 162-point k-mesh for the optics, 221 bands, k·p interpolation between the k-points): 3.6 min on 4 vCPUs (AMD EPYC)."]}}